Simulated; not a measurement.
{"formula": "NiAu2Zn", "space_group": "P4mm", "property": "relaxed structure and formation energy", "method": {"name": "r²SCAN", "program": "dft", "known_error": "On alloys and other crystals with few anions or none in our tests, it missed measured formation enthalpies by 0.05 eV per atom and volumes by 1.5% on average. Its competing phases and elements may have used any of our builds. Put on one zero, their energies agreed within 0.13 meV per atom in nine of ten, but about one magnetic run in fifty ended in another state."}, "notes": ["A learned potential took the relaxation's first steps, and DFT finished it. No distortion of lower symmetry was looked for, except any that an order of spins or orbitals brings, so the crystal may be unstable against one.", "The values with spin–orbit coupling rest on a further run, with no atom moved. All the others leave it out.", "The hull is built from a list of measured and predicted phases of these elements, in the same method. Most of those were relaxed by a learned potential and then loosely by DFT, which in a few left the potential's cell as it was.", "In our tests the cohesive energies of 22 transition metals missed by 0.4 eV per atom on average, and a compound carries its elements' errors in proportion.", "The states at the Fermi level are averaged over about 0.1 eV.", "A label such as Au1 counts that element's sites, in the structure's order.", "The formation energy is relative to ferromagnetic fcc Ni, fcc Au and hcp Zn."], "structure": {"cell": {"a": 2.907, "c": 6.929}, "sites": [["Ni", "1a", 0, 0, 0], ["Au", "1a", 0, 0, 0.4504], ["Au", "1b", 0.5, 0.5, 0.7563], ["Zn", "1b", 0.5, 0.5, 0.194]], "relaxed_in": "r²SCAN", "before_relaxation": {"source": "a calculated one from the Alexandria database", "space_group": "P4mm", "cell": {"a": 2.91, "c": 7.201}, "sites": [["Ni", "1a", 0, 0, 0], ["Au", "1a", 0, 0, 0.4545], ["Au", "1b", 0.5, 0.5, 0.757], ["Zn", "1b", 0.5, 0.5, 0.1965]]}}, "values": {"formation_energy_eV_per_atom": -0.091, "energy_above_hull_meV_per_atom": 50, "cohesive_energy_eV_per_atom": 3.33, "band_gap_eV": 0.0, "states_at_fermi_level_per_eV_per_atom": 0.42, "unenhanced_sommerfeld_coefficient_mJ_per_K2_per_mol_of_atoms": 0.99, "density_g_per_cm3": 14.69, "volume_Å3_per_atom": 14.64, "magnetic_order": "none", "formation_energy_with_spin_orbit_eV_per_atom": -0.098, "band_gap_with_spin_orbit_eV": 0.0, "states_at_fermi_level_with_spin_orbit_per_eV_per_atom": 0.43, "dimensions_of_bonding": 3, "is_polar": true, "nearest_neighbours_Å": {"Ni–Zn": 2.46, "Ni–Au": 2.66, "Au–Zn": 2.72}, "neighbours": {"Ni": "4 Zn at 2.46 Å, 4 Au at 2.66 Å and 4 Ni at 2.91 Å", "Au1": "4 Zn at 2.72 Å and 8 Au (4 at 2.91 and 4 at 2.95 Å)", "Au2": "4 Ni at 2.66 Å and 8 Au (4 at 2.91 and 4 at 2.95 Å)", "Zn": "4 Ni at 2.46 Å, 4 Au at 2.72 Å and 4 Zn at 2.91 Å"}, "lowest_mixture_of_other_formulas": [{"formula": "Au3Zn", "space_group": "Cmce", "share_of_atoms": 0.667, "formation_energy_eV_per_atom": -0.149, "structure_is_from": "the Materials Project"}, {"formula": "NiZn", "space_group": "P4/mmm", "share_of_atoms": 0.167, "formation_energy_eV_per_atom": -0.254, "structure_is_from": "the Materials Project"}, {"formula": "Ni", "share_of_atoms": 0.167}], "energy_above_that_mixture_meV_per_atom": 50}, "notes_on_the_results": {"notes": ["Another structure of this formula, one built by analogy in space group P4/mmm, lies 29 meV per atom below the crystal. That structure has a formation energy of −0.120 eV per atom and 14.7 Å³ per atom, and is listed with 4 atoms in its primitive cell. On its own mesh of k-points, that structure's gap is zero in r²SCAN.", "No lower state came from starting with parallel or opposed spins."]}, "run_times": {"relaxation_and_ground_state": ["The learned potential PET-OMat, first guess at the structure, which DFT may not use (4 atoms): 11 s on 4 vCPUs (AMD EPYC).", "r²SCAN single point, 9 runs: from 12 s (4 atoms, 576 k-points, light settings) to 35 s (8 atoms, 288 k-points, spin-polarised, light settings) on 4 vCPUs (Intel Xeon), summing to 3.0 min.", "r²SCAN relaxation (4 atoms, 648 k-points, 7 steps): 24 s on 4 vCPUs (Intel Xeon).", "r²SCAN relaxation (4 atoms, 3,584 k-points, 7 steps): 32 s on 16 vCPUs (Intel Xeon).", "r²SCAN single point with band energies (4 atoms, 726 k-points, bands at 333 k-points): 22 s on 4 vCPUs (Intel Xeon).", "r²SCAN single point with density of states (4 atoms, 2,744 k-points): 30 s on 4 vCPUs (Intel Xeon).", "r²SCAN+SOC single point with density of states (4 atoms, 2,744 k-points): 29 s on 16 vCPUs (Intel Xeon).", "Together these used 34 vCPU-minutes."]}}